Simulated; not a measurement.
{"formula": "Na2Mg(CO3)2", "space_group": "R-3", "property": "band gap under pressure", "method": {"name": "r²SCAN, from cells of slightly less and more volume with the shape and atoms relaxed, at 0 K", "program": "dft", "known_error": "In our tests of r²SCAN on nine mostly stiff crystals without moments, the gap's dE/d ln V was on average 1.0 eV from the measured one and its dE/dP 7 meV per GPa, though a soft crystal's error per GPa can be many times that."}, "notes": ["The remaining notes are on the crystal's structure and ground state.", "The gap in r²SCAN is typically 20 to 30% too narrow, by our tests."], "values": {"gap_slope_with_pressure_meV_per_GPa": 17.7, "gap_slope_with_log_volume_eV": -1.29, "least_direct_gap_slope_with_log_volume_eV": -2.64, "hydrostatic_bulk_modulus_GPa": 73.2}, "measured": ["The measured bulk modulus is 68.6 GPa, at room temperature, by x-ray diffraction under pressure, on a single crystal (Golubkova et al., 2015).", "A bulk modulus that is fitted to volumes under pressure depends on how fast the fit lets it rise with pressure, and can be off by several per cent. At room temperature it also tends to lie below its value at 0 K.", "Measured: bulk modulus 71.1 GPa (single crystal, synchrotron single-crystal XRD in a diamond-anvil cell to 13.7 GPa)."], "structure": {"cell": {"a": 4.929, "c": 16.25}, "sites": [["Na", "6c", 0, 0, 0.1979], ["Mg", "3a", 0, 0, 0], ["C", "6c", 0, 0, 0.4097], ["O", "18f", 0.0432, 0.451, 0.2556]], "relaxed_in": "r²SCAN", "starting_structure": "a measured one from the Crystallography Open Database"}, "ground_state": {"method": "r²SCAN", "program": "dft", "energy_above_hull_meV_per_atom": 0, "band_gap_eV": 5.28, "magnetic_order": "none"}, "notes_on_the_results": {"notes": ["With 2% less and more volume (steps of 0.02 in ln V), and the shape and atoms relaxed, the pressure changes by +1.54 and −1.38 GPa, which is a bulk modulus of 73.2 GPa. Each 1% of volume changes a by 0.23% and c by 0.53%.", "The r²SCAN gap changes by +25 meV when squeezed and by −27 meV when stretched, so dE/d ln V is −1.29 eV and dE/dP is 17.7 meV per GPa.", "The least direct gap changes by +52 meV when squeezed and by −53 meV when stretched, so its dE/d ln V is −2.64 eV and its dE/dP is 36.1 meV per GPa."]}, "run_times": {"this_property": ["r²SCAN relaxation in a fixed cell, 5 runs (11 atoms, 432 k-points): from 6 s (4 steps) to 22 s (6 steps) on 16 vCPUs, summing to 52 s.", "r²SCAN single point with band energies, 3 runs (11 atoms, bands at 51 k-points): from 9 s (81 k-points) to 11 s (98 k-points) on 4 vCPUs (AMD EPYC), summing to 30 s.", "Together these used 16 vCPU-minutes."]}}